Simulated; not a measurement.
{"formula": "La3As2Se", "space_group": "Immm", "property": "electric field gradients and quadrupole couplings", "method": {"name": "r²SCAN+rVV10", "program": "dft", "known_error": "In our tests on 74 crystals, 83 quadrupole couplings of various elements lay typically 10% from the measured ones, and within 25% four times in five, though small ones can be far off."}, "notes": ["The gradients are for atoms at rest. Vzz is the tensor's principal value of largest size. A coupling is the size of eQVzz/h, for the isotope's tabulated quadrupole moment Q (Stone, IAEA, INDC(NDS)-0833, 2021). A site's number counts its element's sites in the structure's order."], "caution": "Some of these results are doubtful; see the notes after them.", "structure": {"cell": {"a": 4.343, "b": 6.139, "c": 13.034}, "sites": [["La", "2a", 0, 0, 0], ["La", "4i", 0, 0, 0.3288], ["As", "4j", 0.5, 0, 0.1656], ["Se", "2d", 0.5, 0, 0.5]], "relaxed_in": "r²SCAN+rVV10", "starting_structure": "a calculated one from the Alexandria database"}, "values": {"sites": {"La1": {"Vzz_1e21_V_per_m2": 7.22, "asymmetry": 0.05, "isotope": "139La", "quadrupole_coupling_size_MHz": 36.0, "highest_NQR_line_MHz": 7.7}, "La2": {"Vzz_1e21_V_per_m2": -3.86, "asymmetry": 0.16, "isotope": "139La", "quadrupole_coupling_size_MHz": 19.2, "highest_NQR_line_MHz": 4.11}, "As": {"Vzz_1e21_V_per_m2": 0.85, "asymmetry": 0.81, "Vzz_axis": "along b (towards a neighbouring La)", "isotope": "75As", "quadrupole_coupling_size_MHz": 6.41, "highest_NQR_line_MHz": 3.54}, "Se": {"Vzz_1e21_V_per_m2": -1.21, "asymmetry": 0.98}}}, "ground_state": {"method": "r²SCAN+rVV10", "program": "dft", "energy_above_hull_meV_per_atom": 0, "magnetic_order": "none"}, "notes_on_the_results": {"notes": ["By Löwdin's projections, As's p orbital along the axis of Vzz holds 1.32 electrons, and the two across it 1.32 each on average. These counts move charge from anions to cations, so they compare only between sites with like neighbours, and to about 0.03 electron. In our tests an imbalance of under 0.2 electron followed the gradient poorly.", "At La1, La2 and Se, a coarser mesh of k-points may change the gradient by up to a quarter, or by 0.04 × 10²¹ V/m² where it is small.", "Where the asymmetry is near 1, Vzz's sign and axis say little."]}, "run_times": {"this_property": ["r²SCAN+rVV10 single point with electric field gradients, 2 runs (6 atoms): 14 s (1,125 k-points) and 19 s (2,560 k-points) on 16 vCPUs (AMD EPYC).", "r²SCAN+rVV10 single point (6 atoms, 540 k-points): 36 s on 4 vCPUs (AMD EPYC).", "Together these used 11 vCPU-minutes."]}}